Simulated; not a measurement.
{"formula": "Rb3Bi(PO4)2", "space_group": "P-3m1", "property": "refractive index and optical absorption", "method": {"name": "r²SCAN with spin–orbit coupling, by independent particles, with the shift that would give HSE06's gap without the coupling, and without excitons, local fields or phonons", "program": "dft", "known_error": "In our tests it missed 15 measured gaps of compounds of Tl, Pb or Bi by 0.4 eV on average, mostly too low, and eight refractive indices were 4% too high."}, "notes": ["Each transition is smeared by 0.1 eV, which limits how well an onset is placed.", "The remaining notes are on the crystal's structure and ground state.", "With spin–orbit coupling a gap in r²SCAN is usually too narrow, so it needn't be nearer the real one than the gap without."], "values": {"refractive_index_at_long_wavelengths": 1.72, "electronic_permittivity": 2.95, "refractive_index_at_589_nm": 1.75, "refractive_index_at_589_nm_by_polarisation": {"across c": 1.74, "along c": 1.75}, "birefringence_at_long_wavelengths": 0.012, "birefringence_at_589_nm": 0.014, "abbe_number": 35, "onset_of_direct_absorption_at_1_per_μm_eV": 4.61, "onset_above_band_gap_eV": 0.33, "onset_of_direct_absorption_at_10_per_μm_eV": 4.94, "direct_absorption_at_589_nm_per_μm": 0, "efficiency_of_an_ideal_solar_cell_0.5_μm_thick_by_direct_absorption_percent": 0.0}, "structure": {"cell": {"a": 5.776, "c": 8.163}, "sites": [["Rb", "1a", 0, 0, 0], ["Rb", "2d", "1/3", "2/3", 0.2529], ["Bi", "1b", 0, 0, 0.5], ["P", "2d", "1/3", "2/3", 0.737], ["O", "2d", "1/3", "2/3", 0.922], ["O", "6i", 0.187, 0.813, 0.6716]], "relaxed_in": "r²SCAN", "starting_structure": "a calculated one from the Alexandria database"}, "ground_state": {"method": "r²SCAN", "program": "dft", "energy_above_hull_meV_per_atom": 10, "magnetic_order": "none"}, "notes_on_the_results": {"notes": ["Every transition is moved up by 0.97 eV, which without the coupling would make the least direct gap 5.49 eV, as in HSE06. The coupling narrows r²SCAN's least direct gap by 0.94 eV, to 3.58 eV, which the shift makes 4.56 eV. It narrows r²SCAN's band gap by 0.94 eV, and the same change turns the 5.23 eV in HSE06 into 4.28 eV.", "Some polarisation reaches 1 per μm at 4.56 eV, and at 4.79 eV all of them do, a spread of 0.24 eV. By axis, it is first reached at 4.79 eV across c and 4.56 eV along c.", "Up to 12 eV, the mean ε₂, smoothed by 0.1 eV, has peaks of 2.5 at 5.1 eV, 3.2 at 7.0 eV, 2.2 at 8.8 eV and 1.9 at 9.5 eV.", "Without the coupling, by the same functional and shift, absorption would reach 1 per μm at 5.90 eV, which is 0.67 eV above its band gap of 5.23 eV; the index at 589 nm would be 1.72; the Abbe number would be 44.6; a film's efficiency would be 0.0%.", "The remaining notes are on the crystal's structure and ground state.", "Without spin–orbit coupling, a wide gap in r²SCAN of an oxide of Bi is typically within about 10% of the measured edge of absorption."]}, "run_times": {"this_property": ["r²SCAN single point (14 atoms, 48 k-points): 7 s on 4 vCPUs (Intel Xeon).", "HSE06 single point with band energies (14 atoms, 36 k-points, bands at 4 k-points): 12 s on 16 vCPUs (AMD EPYC).", "r²SCAN+SOC single point with band energies (14 atoms, 48 k-points, with a search for the band edges over many further k-points): 8 s on 16 vCPUs (Intel Xeon).", "r²SCAN+SOC single point with independent-particle optics (14 atoms, 100 k-points, 6,400-point k-mesh for the optics, 196 bands): 16 min on 16 vCPUs (Intel Xeon).", "r²SCAN single point with independent-particle optics (14 atoms, 100 k-points, 6,400-point k-mesh for the optics, 98 bands): 66 s on 16 vCPUs (Intel Xeon).", "r²SCAN single point with independent-particle optics (14 atoms, 100 k-points, 98 bands, k·p interpolation between the k-points): 45 s on 4 vCPUs (Intel Xeon).", "Together these used 4.7 vCPU-hours."]}}